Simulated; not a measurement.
{"formula": "LaY2As2", "space_group": "P4/mbm", "property": "a calculation that gave no result", "of": {"calculation": "magnetocrystalline anisotropy", "settings": {"functional": "r2SCAN", "self-consistent": false}}, "method": {"name": "magnetocrystalline anisotropy, for the crystal as relaxed in r²SCAN+rVV10", "program": "dft"}, "caution": "The crystal's structure or ground state is in some doubt; see the notes after the results.", "structure": {"cell": {"a": 8.029, "c": 3.889}, "sites": [["La", "2a", 0, 0, 0], ["Y", "4h", 0.1526, 0.6526, 0.5], ["As", "4g", 0.3529, 0.8529, 0]], "relaxed_in": "r²SCAN+rVV10", "starting_structure": "a calculated one from the Alexandria database"}, "ground_state": {"method": "r²SCAN+rVV10", "program": "dft", "energy_above_hull_meV_per_atom": 120, "magnetic_order": "antiferromagnetic"}, "notes_on_the_results": {"notes": ["The anisotropy is not settled, since the spins' response to spin–orbit coupling could not be solved.", "The remaining notes are on the crystal's structure and ground state.", "Only some starts reach its moments, and DFT often gives such a metal moments that the real one lacks, so this one's may not be real."]}, "run_times": {"this_calculation": ["r²SCAN single point with force-theorem magnetic anisotropy, stopped by an error (20 atoms, 5×5×5 k-mesh, spin-polarised): 3.2 min on 16 vCPUs (Intel Xeon)."]}}